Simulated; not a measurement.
{"formula": "HfFe2P2", "space_group": "P2_1/m", "property": "altermagnetism and spin splitting", "method": {"name": "r²SCAN", "program": "dft", "known_error": "Its classing of a given order agreed with a second analysis for all 137 antiferromagnets in our tests, so it is as sure as the calculated order and structure."}, "notes": ["In the calculated order, spins are opposed in all of the Fe2–Fe2 pairs at 2.72 Å and in none of the Fe1–Fe1 pairs at 2.83 Å. An element's sites are numbered as they come in the structure. The real crystal's pattern can be another.", "The values leave out spin–orbit coupling.", "The remaining notes are on the crystal's structure and ground state.", "r²SCAN puts the magnetic metals Cr, Fe and Co too low in energy beside many of their compounds, so one that has been made can seem unstable, most of all where that element is among its competing phases.", "In square sheets of Fe in tetrahedra, r²SCAN gives moments that are too large, and often a gap. Real crystals with such sheets are mostly metals, with smaller moments or, as in FeSe and LiFeAs, no magnetic order.", "r²SCAN can give a metal moments that are too large, or that the real one lacks, and can choose the wrong order."], "caution": "The crystal's structure or ground state is in some doubt; see the notes after the results.", "structure": {"cell": {"a": 3.91, "b": 3.78, "c": 8.575, "beta": 94.09}, "sites": [["Hf", "2e", 0.2225, 0.25, 0.2576], ["Fe", "2e", 0.3227, 0.25, 0.9013], ["Fe", "2e", 0.751, 0.25, 0.4989], ["P", "2e", 0.2713, 0.25, 0.6414], ["P", "2e", 0.8259, 0.25, 0.9966]], "relaxed_in": "r²SCAN", "starting_structure": "a calculated one from the Alexandria database"}, "values": {"is_altermagnet": false, "largest_spin_moment_within_a_sphere_μB": 0.79}, "ground_state": {"method": "r²SCAN", "program": "dft", "energy_above_hull_meV_per_atom": 119, "magnetic_order": "antiferromagnetic", "kind_of_order_is_decided_in_this_method": false}, "notes_on_the_results": {"notes": ["It isn't an altermagnet, since a translation takes one spin's atoms to the other's, which makes the two spins' bands the same at every k-point. None of the orders that were searched is one.", "The remaining notes are on the crystal's structure and ground state.", "Another structure of this formula, one from OQMD in space group I4/mmm, lies 56 meV per atom below the crystal.", "The magnetic order is undecided, since the lowest states are too close to rank with confidence."]}}